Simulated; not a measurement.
{"formula": "SrNb8O14", "space_group": "Pbam", "property": "surface energy and band edges", "of": {"face": "(1 1 0)", "terminations": ["Sr2O2, with Nb at 0.32 Å beneath it as cut", "Nb, with 2 O at 0.28 Å beneath it as cut"]}, "method": {"name": "r²SCAN on a slab, with HSE06 for the band edges that are marked so", "program": "dft", "known_error": "In our tests on ten faces, ionisation energies were on average 0.4 eV off in HSE06 and 0.8 in r²SCAN, and up to 1.1 and 1.7 too low (MgO), and seven faces' affinities 0.3 and 0.4 eV off on average, and up to 0.9 and 1.2; the surface energy is untested."}, "notes": ["The band edges given are the crystal's own.", "The surface stress is rough: in our test on one face of a metal, it went from 0.8 to 1.9 N/m with the mesh and the thickness.", "The cut breaks 12.2 Sr–O (2.69 to 2.93 Å) and 9.7 Nb–O (1.99 to 2.18 Å) bonds per nm², for the two new faces together.", "The slab's two sides differ, so its energy and stress are their means, and any pair of numbers is in the order of the terminations.", "The slab is bare and stoichiometric. A learned potential (PET-OMat) chose its cut and starting positions, from which r²SCAN relaxed it, with its middle held. A reconstruction may have been missed."], "caution": "Some of these results are doubtful; see the notes after them.", "values": {"mean_surface_energy_J_per_m2": 1.37, "ionisation_energy_eV": [3.36, 4.6], "electron_affinity_eV": [2.95, 4.19], "ionisation_energy_hse06_eV": [3.72, 4.84], "electron_affinity_hse06_eV": [2.8, 3.92], "work_function_eV": [3.12, 4.37], "mean_tensile_surface_stress_averaged_over_directions_N_per_m": -0.9, "outer_atoms_move_out_from_slab_middle_A": [{"Sr": -0.34, "O": {"least": -0.07, "greatest": 0.69}}, {"Nb": -0.47}]}, "structure": {"cell": {"a": 9.255, "b": 10.281, "c": 5.949}, "sites": [["Sr", "2a", 0, 0, 0], ["Nb", "4g", 0.1195, 0.335, 0], ["Nb", "4h", 0.117, 0.8371, 0.5], ["Nb", "8i", 0.1253, 0.5767, 0.2313], ["O", "2b", 0, 0, 0.5], ["O", "2d", 0, 0.5, 0.5], ["O", "4g", 0.2365, 0.1514, 0], ["O", "4h", 0.233, 0.6802, 0.5], ["O", "8i", 0.0057, 0.7537, 0.2466], ["O", "8i", 0.2393, 0.9136, 0.2468]], "relaxed_in": "r²SCAN", "starting_structure": "a measured one from the Crystallography Open Database", "slab": {"atoms": 138, "thickness_A": 20.6, "surface_cell": {"a": 5.95, "b": 13.83, "gamma": 90.0}}}, "ground_state": {"method": "r²SCAN", "program": "dft", "energy_above_hull_meV_per_atom": 0, "magnetic_order": "none"}, "notes_on_the_results": {"notes": ["Relaxing moves O atoms by up to 1.0 Å, so the values are of a face that has rearranged, and may no longer end as it was cut.", "The slab has no gap, because its faces have states of their own or charge passes between them. Moments or a larger reconstruction could open a gap and lower the energy.", "HSE06 was run on a mesh that is coarse for a slab with no gap, so its band edges are less sure.", "The surface stress isn't converged with thickness: a thinner slab gives -0.7 N/m.", "Another cut of this face gives 1.36 J/m², as the mean of its two sides.", "The remaining notes are on the crystal's structure and ground state.", "In r²SCAN, a gap as narrow as this crystal's is often half the real one, or less."]}, "run_times": {"this_property": ["The learned potential PET-OMat, first guess at the structure, which DFT may not use (46 atoms): 14 s on 4 vCPUs (AMD EPYC).", "The learned potential PET-OMat, screening and relaxations of candidate slabs, 4 runs: from 1.9 min (at most 128 atoms, 1 face) to 9.4 min (at most 200 atoms, 8 faces) on 16 vCPUs (AMD EPYC), summing to 20 min.", "r²SCAN relaxation in a fixed cell, 15 runs (cell with vacuum): from 48 s (46 atoms, 12 k-points, 9 steps) to 8.3 min (138 atoms, 21 k-points, 8 steps) on 16 vCPUs (AMD EPYC), summing to 57 min.", "r²SCAN single point, 26 runs: from 22 s (46 atoms, 12 k-points, cell with vacuum) to 12 min (92 atoms, 60 k-points, cell with vacuum) on 16 vCPUs, summing to 1.7 h.", "HSE06 single point with band energies (46 atoms, 45 k-points, bands at 2 k-points): 66 s on 32 vCPUs (AMD EPYC).", "HSE06 single point, 4 runs: from 3.6 min (46 atoms, 45 k-points) to 94 min (92 atoms, 8 k-points, cell with vacuum) on 32 vCPUs (AMD EPYC), summing to 3.9 h.", "HSE06 single point, 2 runs (46 atoms, 12 k-points, cell with vacuum): 31 to 32 min each on 16 vCPUs (AMD EPYC).", "r²SCAN single point with band energies, 3 runs: from 11 s (46 atoms, 45 k-points, bands at 1 k-point) to 4.9 min (92 atoms, 60 k-points, bands at 18 k-points, cell with vacuum) on 16 vCPUs (AMD EPYC), summing to 5.3 min.", "Together these used 190 vCPU-hours.", "These runs were for 5 cuts of its faces together."]}}